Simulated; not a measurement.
{"formula": "Pd4PtBi2", "space_group": "C2/m", "property": "relaxed structure and formation energy", "method": {"name": "r²SCAN", "program": "dft", "known_error": "On compounds other than oxides and halides in our tests, it missed measured formation enthalpies by 0.06 eV per atom and volumes by 1.6% on average. Its competing phases and elements may have used any of our builds. Put on one zero, their energies agreed within 0.13 meV per atom in nine of ten, but about one magnetic run in fifty ended in another state."}, "notes": ["A learned potential took the relaxation's first steps, and DFT finished it. No distortion of lower symmetry was looked for, except any that an order of spins or orbitals brings, so the crystal may be unstable against one.", "The values with spin–orbit coupling rest on a further run, with no atom moved. All the others leave it out. In our tests on four compounds of Pb, formation energies lay 0.12 eV per atom below measured enthalpies on average without the coupling, and 0.03 below with it.", "The hull is built from a list of measured and predicted phases of these elements, in the same method. Most of those were relaxed by a learned potential and then loosely by DFT, which in a few left the potential's cell as it was.", "In our tests the cohesive energies of 22 transition metals missed by 0.4 eV per atom on average, and a compound carries its elements' errors in proportion.", "Without spin–orbit coupling, which lowers free atoms of Tl, Pb, Bi and Po, the cohesive energy is too high.", "The states at the Fermi level are averaged over about 0.1 eV.", "A label such as Pd1 counts that element's sites, in the structure's order.", "The formation energy is relative to fcc Pd (ferromagnetic in r²SCAN, unlike the real metal; the moments lower that metal by about 10 meV per Pd atom), fcc Pt and rhombohedral Bi.", "Our list of phases has no other structure of this formula, so none was compared."], "values": {"formation_energy_eV_per_atom": -0.18, "energy_above_hull_meV_per_atom": 56, "cohesive_energy_eV_per_atom": 3.99, "band_gap_eV": 0.0, "states_at_fermi_level_per_eV_per_atom": 0.39, "unenhanced_sommerfeld_coefficient_mJ_per_K2_per_mol_of_atoms": 0.92, "density_g_per_cm3": 13.06, "volume_Å3_per_atom": 18.87, "magnetic_order": "none", "formation_energy_with_spin_orbit_eV_per_atom": -0.112, "band_gap_with_spin_orbit_eV": 0.0, "states_at_fermi_level_with_spin_orbit_per_eV_per_atom": 0.41, "dimensions_of_bonding": 3, "is_polar": false, "nearest_neighbours_Å": {"Pd–Bi": 2.77, "Pd–Pd": 2.8, "Pt–Bi": 2.88}, "neighbours": {"Pd1": "4 Pd (2 at 2.80 and 2 at 2.85 Å), 4 Bi (2 at 2.84 and 2 at 3.00 Å) and 3 Pt (1 at 2.88 and 2 at 2.92 Å)", "Pd2": "4 Bi (1 at 2.77, 1 at 2.84 and 2 at 2.88 Å), 4 Pd (2 at 2.80 and 2 at 2.81 Å) and 1 Pt at 2.88 Å", "Pt": "4 Bi at 2.88 Å and 8 Pd (4 at 2.88 and 4 at 2.92 Å) [cuboctahedron]", "Bi": "8 Pd at 2.77 to 3.00 Å and 2 Pt at 2.88 Å"}, "shortest_distances_of_other_pairs_Å": {"Bi–Bi": 3.82, "Pt–Pt": 3.96}, "lowest_mixture_of_other_formulas": [{"formula": "Pd5Bi2", "space_group": "C2/m", "share_of_atoms": 0.8, "formation_energy_eV_per_atom": -0.256, "structure_is_from": "the Materials Project"}, {"formula": "PtBi", "space_group": "P6_3/mmc", "share_of_atoms": 0.114, "formation_energy_eV_per_atom": -0.277, "structure_is_from": "the Materials Project"}, {"formula": "Pt", "share_of_atoms": 0.086}], "energy_above_that_mixture_meV_per_atom": 56}, "structure": {"cell": {"a": 9.307, "b": 3.959, "c": 8.006, "beta": 116.46}, "sites": [["Pd", "4i", 0.2422, 0, 0.8683], ["Pd", "4i", 0.2533, 0, 0.3768], ["Pt", "2a", 0, 0, 0], ["Bi", "4i", 0.4975, 0, 0.7371]], "relaxed_in": "r²SCAN", "before_relaxation": {"source": "a calculated one from the Alexandria database", "space_group": "C2/m", "cell": {"a": 9.346, "b": 3.997, "c": 8.106, "beta": 116.21}, "sites": [["Pd", "4i", 0.2447, 0, 0.8693], ["Pd", "4i", 0.2515, 0, 0.3768], ["Pt", "2a", 0, 0, 0], ["Bi", "4i", 0.4983, 0, 0.7364]]}}, "notes_on_the_results": {"notes": ["No lower state came from starting with parallel spins."]}, "run_times": {"relaxation_and_ground_state": ["The learned potential PET-MAD, first guess at the structure, which DFT may not use (7 atoms): 12 s on 4 vCPUs (Intel Xeon).", "r²SCAN single point, 4 runs (7 atoms): from 17 s (240 k-points, light settings) to 27 s (240 k-points, spin-polarised, light settings) on 4 vCPUs (Intel Xeon), summing to 91 s.", "r²SCAN single point (7 atoms, 756 k-points): 10 s on 16 vCPUs (AMD EPYC).", "r²SCAN relaxation (7 atoms, 288 k-points, 5 steps): 11 s on 16 vCPUs (AMD EPYC).", "r²SCAN single point with band energies (7 atoms, 400 k-points, bands at 482 k-points): 12 s on 16 vCPUs (AMD EPYC).", "r²SCAN single point with density of states (7 atoms, 189 k-points, 1,512-point k-mesh for the density of states): 13 s on 16 vCPUs (Intel Xeon).", "r²SCAN+SOC single point with density of states (7 atoms, 189 k-points, 1,512-point k-mesh for the density of states): 24 s on 16 vCPUs (AMD EPYC).", "Together these used 26 vCPU-minutes."]}}